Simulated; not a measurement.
{"formula": "Ba2TaO4", "space_group": "C2/m", "property": "orbital make-up of the electronic states", "method": {"name": "r²SCAN+rVV10, with Löwdin's projections of the states", "program": "our DFT code", "known_error": "In our tests on 61 crystals, our DFT code and VASP agreed within 0.05 eV on a centre and 1 point on a share nine times in ten, but another choice of orbitals often changes a share by 10 to 60% of itself, and typically moves a centre by 0.1 eV, or by 0.3 for an early metal's d and 0.7 for a metal's p."}, "notes": ["Our DFT code projects the states on free atoms' orbitals, made orthogonal by Löwdin's method, and our own script averages over energy, so counts and shares are approximate.", "A shell's centre is the mean energy of the middle 80% of its filled states, over all its element's atoms, and its marks are the means around their 10% and 90% points. Its count includes its share of the bonds, so a formally empty shell has one too.", "What a shell has below the lowest energy that is counted, as in the 2s bands of N, O and F, is left out, so its count can be short.", "Energies are from the Fermi level, and states are counted down to −12 eV, or −17 for Ba 5p. A shell may have gaps between its marks, so its centre is a mean and needn't be a level. Weight in a distant band can pull a mark far out, and the centre too.", "Densities of states are of both spins, and are converged to about 5%, except beside narrow peaks and in dips. Those at the Fermi level are averaged over about 0.1 eV, so beside a steep edge they take in its tail.", "The rest of the states lies in shells that aren't named, such as most elements' outer s, or in no orbital, as between the atoms. Most metals' empty p shells aren't projected on, so their neighbours' counts and shares take in part of that weight.", "The empty d shell of Ba is projected on for the shares, and not for the counts.", "The d shell of Ba is wide enough to take in part of the neighbours' states, so its weight at the Fermi level can be too high.", "These states are calculated without spin–orbit coupling, which would split Ba 5p and Ta 5d.", "The remaining notes are on the crystal's structure and ground state.", "Without a U, r²SCAN+rVV10 can turn an insulating oxide or halide with moments into a metal."], "structure": {"cell": {"a": 18.834, "b": 3.983, "c": 3.986, "beta": 94.79}, "sites": [["Ba", "4i", 0.3813, 0, 0.4523], ["Ta", "2a", 0, 0, 0], ["O", "2b", 0, 0.5, 0], ["O", "2c", 0, 0, 0.5], ["O", "4i", 0.1048, 0, 0.0407]], "relaxed_in": "r²SCAN+rVV10", "starting_structure": "a calculated one from the Alexandria database"}, "values": {"filled_shells": {"Ba 5p": {"electrons_per_atom": 5.9, "centre_eV": -14.8, "lower_mark_eV": -15.1, "upper_mark_eV": -14.3}, "Ta 5d": {"electrons_per_atom": 2.5, "centre_eV": -7.05, "lower_mark_eV": -8.8, "upper_mark_eV": -2.9}, "O 2p": {"electrons_per_atom": 5.0, "centre_eV": -5.73, "lower_mark_eV": -7.9, "upper_mark_eV": -4.2}}, "states_at_the_fermi_level_per_eV_per_atom": 0.11, "mean_states_per_eV_per_atom_in_ranges_from_the_fermi_level": {"−1.5 to 0 eV": 0.095, "−0.3 to 0 eV": 0.11, "0 to 0.3 eV": 0.15, "0 to 1.5 eV": 0.52}, "shares_at_the_fermi_level_percent": {"Ta 5d": 35, "Ba 5d": 34, "O 2p": 8, "the rest": 23}, "states_at_the_fermi_level_per_eV_per_atom_of_its_element": {"Ba 5d": 0.13, "Ta 5d": 0.27, "O 2p": 0.016}}, "ground_state": {"method": "r²SCAN+rVV10", "program": "our DFT code", "energy_above_hull_meV_per_atom": null, "magnetic_order": "antiferromagnetic"}, "notes_on_the_results": {"notes": ["Within 1.5 eV of the Fermi level the density of states, per eV and atom and averaged over about 0.1 eV, is highest (0.83) at +0.85 eV. Unaveraged, it is under 0.002, as in a gap or a very light band, from about −3.90 to −1.15 eV.", "The remaining notes are on the crystal's structure and ground state.", "The crystal's relaxation began in space group I4/mmm with 7 atoms in the primitive cell, and didn't keep that symmetry.", "The spin density's absolute value adds up to 0.50 μB per formula unit, and the moments within atomic spheres, without their signs, to 0.05. Before it's relaxed, this state lies 3.5 meV per atom below the one without spin, and 3.4 on a finer k-mesh. DFT often gives a metal weak moments that the real one lacks, so this one's may not be real.", "Another pattern of the spins is too close in energy to rank, so the pattern is in doubt, and with it the bands near the Fermi level.", "The energy above the hull has no value, since the competing phases weren't searched for spins that no one atom holds, which could lower them too. The crystal's state without spin lies at least 91 meV per atom above the hull, by our list of measured and predicted phases in the same method, and perhaps much more. Another structure of this formula, one from Alexandria in space group I4/mmm too but 26% smaller in volume, lies 72 meV per atom below the crystal's state without spin."]}, "run_times": {"this_property": ["Our DFT code, r²SCAN+rVV10 single point with density of states, 4 runs (14 atoms, 405 k-points, 2,601-point k-mesh for the density of states, spin-polarised): 2.3 to 6.8 min each on 16 vCPUs (Intel Xeon), summing to 19 min.", "Of these, the runs added for the analysis of the shells (methods run: r²SCAN+rVV10) used 1.8 vCPU-hours.", "Of these, the runs added for the analysis of the Fermi level (methods run: r²SCAN+rVV10) used 3.3 vCPU-hours.", "A calculation may also rest on runs that weren't added for it."]}}